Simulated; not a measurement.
{"formula": "LiBe2AlSe4", "space_group": "I-42m", "property": "relaxed structure and formation energy", "method": {"name": "r²SCAN", "program": "dft", "known_error": "On compounds other than oxides and halides in our tests, it missed measured formation enthalpies by 0.06 eV per atom and volumes by 1.6% on average. Its competing phases and elements may have used any of our builds. Put on one zero, their energies agreed within 0.13 meV per atom in nine of ten, but about one magnetic run in fifty ended in another state."}, "notes": ["A learned potential took the relaxation's first steps, and DFT finished it. No distortion of lower symmetry was looked for, except any that an order of spins or orbitals brings, so the crystal may be unstable against one.", "The hull is built from a list of measured and predicted phases of these elements, in the same method. Most of those were relaxed by a learned potential and then loosely by DFT, which in a few left the potential's cell as it was.", "The formation energy is relative to bcc Li, hcp Be, fcc Al and trigonal Se.", "Our list of phases has no other structure of this formula, so none was compared.", "The gap in r²SCAN is typically 20 to 30% too narrow, by our tests."], "structure": {"cell": {"a": 5.398, "c": 10.862}, "sites": [["Li", "2a", 0, 0, 0], ["Be", "4d", 0, 0.5, 0.25], ["Al", "2b", 0, 0, 0.5], ["Se", "8i", 0.246, 0.246, 0.3638]], "relaxed_in": "r²SCAN", "before_relaxation": {"source": "a calculated one from the Alexandria database", "space_group": "I-42m", "cell": {"a": 5.423, "c": 10.953}, "sites": [["Li", "2a", 0, 0, 0], ["Be", "4d", 0, 0.5, 0.25], ["Al", "2b", 0, 0, 0.5], ["Se", "8i", 0.2466, 0.2466, 0.3632]]}}, "values": {"formation_energy_eV_per_atom": -1.054, "energy_above_hull_meV_per_atom": 48, "cohesive_energy_eV_per_atom": 3.91, "band_gap_eV": 3.26, "gap_is_direct": true, "least_direct_gap_eV": 3.26, "density_g_per_cm3": 3.86, "volume_Å3_per_atom": 19.78, "magnetic_order": "none", "dimensions_of_bonding": 3, "is_polar": false, "nearest_neighbours_Å": {"Be–Se": 2.27, "Al–Se": 2.39, "Li–Se": 2.44}, "neighbours": {"Li": "4 Se at 2.44 Å [LiSe₄ tetrahedron, angles 105 to 112°]", "Be": "4 Se at 2.27 Å [BeSe₄ tetrahedron, angles 107 to 114°]", "Al": "4 Se at 2.39 Å [AlSe₄ tetrahedron, angles 104 to 113°]", "Se": "2 Be at 2.27 Å, 1 Al at 2.39 Å and 1 Li at 2.44 Å"}, "shortest_distances_of_other_pairs_Å": {"Li–Al": 3.82, "Be–Be": 3.82, "Li–Be": 3.83, "Be–Al": 3.83}, "lowest_mixture_of_other_formulas": [{"formula": "BeSe", "space_group": "F-43m", "share_of_atoms": 0.5, "formation_energy_eV_per_atom": -0.939, "structure_is_from": "the Materials Project"}, {"formula": "LiAlSe2", "space_group": "Pna2_1", "share_of_atoms": 0.5, "formation_energy_eV_per_atom": -1.265, "structure_is_from": "the Materials Project"}], "energy_above_that_mixture_meV_per_atom": 48}, "notes_on_the_results": {"notes": ["Through its 4 Se, Li shares corners with 8 Be and 4 Al. Through its 4 Se, Be shares corners with 4 Li, 4 Be (Be–Se–Be 114°) and 4 Al. Through its 4 Se, Al shares corners with 4 Li and 8 Be.", "No moments survive from a start with parallel spins.", "The band gap is direct, at Γ."]}, "run_times": {"relaxation_and_ground_state": ["The learned potential PET-MAD, first guess at the structure, which DFT may not use (8 atoms): 10 s on 4 vCPUs (AMD EPYC).", "r²SCAN single point, 2 runs (8 atoms): 11 s (245 k-points) and 12 s (75 k-points, spin-polarised) on 4 vCPUs (Intel Xeon).", "r²SCAN relaxation (8 atoms, 75 k-points, 4 steps): 11 s on 4 vCPUs (Intel Xeon).", "r²SCAN single point with band energies, 2 runs (8 atoms, 75 k-points): 7 s (bands at 6 k-points) and 10 s (bands at 61 k-points) on 4 vCPUs (Intel Xeon).", "Together these used 4.1 vCPU-minutes."]}}